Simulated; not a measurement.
{"material": "amorphous SiO₂/largely crystalline HfO₂ with an oxide layer of 50% Cs and 50% Te", "family": "dipole layers between amorphous silica and largely crystalline hafnia", "design": {"dopant": "Te", "codopant": "Cs", "share": 50}, "added_cations_1e14_per_cm2": {"Cs": 3.63, "Te": 3.63}, "method": "Learned potentials made this structure. NEP89 quenched the two films, and PET-MAD relaxed them, and then, with every mass set to 25 u, melted the middle of the stack at 5000 K, held it at 3200 K for 4.5 ps, cooled it to 1400 K in 9 ps and then to 100 K, and relaxed it. r²SCAN at 500 eV (PAW, Γ point, dipole correction) then relaxed it for up to 12 steps, towards 0.12 eV/Å. Atoms tagged 0 stayed where the potentials put them, and those tagged 2 moved as one body. The undoped stacks' and crystalline oxides' values were calculated beforehand in the DFT code, with the same PAW files. A threshold shift is the vacuum step of a blank, which is the same stack with a layer of HfO₂, less this stack's.", "check_against_measurements": "This method missed its check: for six elements, differences between mean shifts were 0.32 V off, where 0.25 was allowed and predicting no change gives 0.44. That supports a large change's direction, and not its size. The other quantities are unchecked. No measured shift was compared for Cs. No measured shift was compared for Te.", "limits": "There is no silicon channel, gate metal or fixed charge, and the layer was put at the interface by hand. The potentials have no explicit long-range electrostatics. PET-MAD's energies favour large dipoles more than r²SCAN's do, so it probably exaggerates differences between layers. The slab's free faces can set its gap. The melt's height is fixed by an assumed volume for each oxide, which the added thickness mostly repeats.", "note": "This is one small glass. Its step scatters from glass to glass by 0.6 to 1.2 V, depending on the layer, so only the mean of many is a prediction. A state's shares are as the DFT code divides it among the atoms, and another division would give other shares.", "zero_of_the_shifts": "The blank only adds HfO₂ to HfO₂, which should shift nothing, yet its vacuum step lies 0.26 ± 0.05 V from that of the stack with no layer, for an unknown cause. So the zero of these shifts is unsure by about that much, and those from the blank were mostly more negative than the measured ones.", "threshold_shift_of_all_cells_V": {"mean": -1.445, "standard_error": 0.093, "cells": 127, "mean_from_the_stack_with_no_layer": -1.183}, "r2SCAN": {"vacuum_step_hafnia_less_silica_eV": 0.741, "slab_gap_eV": 2.012, "highest_filled_state_shares": {"O": 0.79, "Si": 0.0, "Hf": 0.04, "Te": 0.17, "Cs": 0.0}, "lowest_empty_state_shares": {"O": 0.4, "Si": 0.03, "Hf": 0.0, "Te": 0.52, "Cs": 0.06}, "threshold_shift_V": -2.3, "largest_force_left_eV_per_angstrom": 0.092, "dopants": {"Cs": {"effective_coordination_number": 4.75, "oxygen_bond_angstrom": 2.977, "share_of_its_oxygens_on_Si": 0.44, "share_of_its_oxygens_on_Hf": 0.5}, "Te": {"effective_coordination_number": 3.27, "oxygen_bond_angstrom": 1.907, "share_of_its_oxygens_on_Si": 0.14, "share_of_its_oxygens_on_Hf": 0.71}}, "Si_O_Si_bridges": 46, "oxygens_on_one_Si": 4, "O_O_bonds": 0}, "structure_from_the_learned_potentials": {"cell_angstrom": [10.5, 10.5, 30.0], "elements": "O O Si O O O O Si Si O O Si O O O Si O O Si Si Si O O Si O O O Si O O Si Si O O O O O Si Si O O O Si Si O O Si O O Si O O O O O O O O O Si O Si Si O O O O Si Si O O Si O Hf O Hf O Hf Hf O O Hf Hf O O O O Hf O O O O O O O Hf O Hf O Hf O Hf O O Hf O O Hf O O O Hf O Hf O O O O O Hf O O O Hf O O O O Hf Hf O Hf Hf Hf O O O Hf O O O O O Hf Te Cs O O O O Cs O Te Cs O O Te O Cs O Te O", "tags": "011101000101001110010010000011001100010010101110111010100001101011110111112211121121222211222112111112122111222222221111121112121221121222211222111111111111111111", "positions_angstrom": [[2.293, 9.936, 7.069], [7.173, 10.483, 10.426], [5.549, 8.59, 13.397], [2.254, 5.7, 10.22], [10.026, 10.475, 7.274], [6.401, 8.035, 10.033], [7.614, 9.796, 5.965], [3.198, 8.731, 6.474], [0.568, 2.601, 8.542], [3.92, 1.675, 12.385], [9.346, 1.275, 5.177], [3.974, 0.237, 11.634], [1.461, 1.271, 8.55], [9.196, 4.045, 5.308], [6.212, 2.759, 11.487], [6.412, 6.448, 9.714], [6.98, 8.701, 12.587], [6.15, 9.936, 8.121], [1.002, 10.329, 7.968], [1.377, 5.624, 11.601], [3.392, 6.002, 7.351], [3.493, 7.612, 7.627], [1.25, 2.023, 19.203], [0.441, 7.893, 5.674], [5.853, 1.203, 6.159], [0.282, 7.858, 7.316], [1.754, 5.787, 7.417], [6.083, 5.442, 6.616], [10.42, 6.403, 11.925], [4.624, 0.37, 10.158], [0.398, 6.431, 8.126], [9.341, 2.633, 6.098], [4.726, 2.078, 19.279], [3.681, 3.407, 10.554], [2.081, 8.043, 5.402], [0.166, 2.857, 7.0], [4.703, 9.292, 5.993], [2.917, 4.349, 9.552], [6.062, 10.117, 6.504], [10.09, 9.16, 5.093], [4.535, 4.382, 12.77], [6.029, 2.026, 8.62], [4.327, 5.89, 12.196], [9.2, 10.286, 5.869], [0.776, 9.677, 9.508], [1.583, 3.713, 8.992], [1.092, 10.407, 10.924], [9.614, 5.577, 7.53], [1.173, 1.536, 11.122], [4.715, 3.012, 11.771], [9.914, 2.76, 9.715], [6.267, 6.156, 8.059], [4.994, 7.04, 13.119], [4.55, 5.86, 6.149], [2.54, 9.972, 11.46], [10.116, 6.56, 5.162], [7.469, 5.895, 5.843], [5.995, 3.833, 6.62], [8.076, 2.392, 7.077], [6.026, 0.534, 9.351], [4.653, 9.651, 12.591], [9.087, 5.544, 5.954], [0.106, 2.748, 11.191], [3.85, 4.76, 8.32], [8.846, 8.378, 10.88], [8.699, 0.313, 14.261], [5.165, 5.916, 10.718], [9.339, 6.864, 10.708], [6.465, 2.39, 7.102], [7.953, 5.999, 10.345], [10.497, 6.741, 9.605], [7.327, 8.97, 11.001], [4.658, 4.603, 19.317], [8.154, 0.721, 20.751], [4.705, 0.406, 22.898], [8.197, 1.668, 24.476], [8.119, 2.197, 19.306], [1.234, 5.936, 20.747], [3.031, 3.243, 19.492], [6.443, 2.819, 24.905], [8.32, 9.857, 19.298], [6.514, 8.502, 19.49], [9.943, 4.254, 23.374], [2.905, 7.046, 20.934], [4.704, 5.656, 22.892], [9.95, 0.377, 24.851], [1.194, 0.411, 22.893], [4.699, 6.915, 24.474], [3.138, 0.472, 15.804], [6.416, 9.769, 21.163], [9.953, 8.069, 24.903], [8.2, 8.384, 23.09], [4.702, 8.383, 23.085], [7.695, 5.773, 16.076], [7.89, 4.844, 19.006], [4.698, 1.668, 24.477], [6.42, 3.553, 17.345], [4.679, 5.968, 20.781], [4.621, 9.918, 19.083], [4.776, 9.638, 16.889], [1.083, 7.307, 19.181], [1.195, 1.668, 24.475], [9.979, 9.809, 21.302], [1.194, 3.135, 23.084], [1.196, 6.919, 24.47], [2.969, 9.744, 21.168], [3.165, 3.054, 17.335], [6.351, 3.232, 19.575], [6.454, 0.378, 24.848], [4.697, 3.13, 23.082], [2.946, 5.626, 24.836], [9.95, 9.506, 23.377], [8.193, 5.661, 22.893], [2.946, 4.249, 23.371], [8.194, 3.134, 23.086], [1.188, 5.659, 22.89], [6.409, 1.774, 21.075], [2.942, 4.515, 21.24], [6.522, 4.499, 21.208], [9.97, 8.526, 19.749], [1.13, 9.784, 19.269], [2.947, 8.066, 24.902], [4.727, 7.381, 19.316], [4.691, 0.637, 20.74], [9.893, 4.466, 21.097], [6.448, 5.626, 24.85], [6.331, 8.636, 17.502], [6.447, 8.068, 24.907], [2.889, 8.483, 19.351], [6.453, 9.501, 23.379], [8.205, 0.41, 22.895], [1.288, 0.598, 20.771], [8.174, 5.964, 20.753], [6.446, 4.253, 23.376], [2.961, 1.79, 20.992], [9.945, 2.82, 24.903], [2.947, 0.377, 24.844], [8.199, 6.916, 24.478], [2.946, 2.818, 24.902], [1.289, 4.53, 19.274], [9.951, 7.025, 21.143], [1.199, 8.386, 23.08], [9.944, 5.627, 24.846], [2.95, 9.502, 23.377], [8.095, 4.328, 17.133], [7.616, 4.465, 13.171], [9.528, 2.295, 12.346], [8.305, 7.39, 19.237], [6.497, 7.031, 21.019], [10.014, 1.812, 20.955], [4.58, 5.912, 16.644], [0.858, 4.075, 11.752], [4.083, 2.094, 15.991], [2.142, 8.585, 14.44], [2.654, 6.136, 12.524], [10.495, 10.033, 12.123], [10.222, 0.887, 13.523], [5.466, 1.061, 16.767], [8.622, 8.536, 16.121], [5.412, 8.856, 14.954], [10.177, 3.173, 19.538], [3.179, 8.523, 17.321]]}, "structure_after_r2SCAN": {"cell_angstrom": [10.5, 10.5, 30.0], "elements": "O O Si O O O O Si Si O O Si O O O Si O O Si Si Si O O Si O O O Si O O Si Si O O O O O Si Si O O O Si Si O O Si O O Si O O O O O O O O O Si O Si Si O O O O Si Si O O Si O Hf O Hf O Hf Hf O O Hf Hf O O O O Hf O O O O O O O Hf O Hf O Hf O Hf O O Hf O O Hf O O O Hf O Hf O O O O O Hf O O O Hf O O O O Hf Hf O Hf Hf Hf O O O Hf O O O O O Hf Te Cs O O O O Cs O Te Cs O O Te O Cs O Te O", "tags": "011101000101001110010010000011001100010010101110111010100001101011110111112211121121222211222112111112122111222222221111121112121221121222211222111111111111111111", "positions_angstrom": [[2.293, 9.936, 7.069], [7.333, 10.449, 10.325], [5.75, 8.438, 13.331], [2.319, 5.628, 10.276], [10.026, 10.475, 7.274], [6.48, 8.0, 9.951], [7.614, 9.796, 5.965], [3.198, 8.731, 6.474], [0.568, 2.601, 8.542], [3.937, 1.577, 12.369], [9.346, 1.275, 5.177], [4.086, 0.099, 11.708], [1.461, 1.271, 8.55], [9.196, 4.045, 5.308], [6.207, 2.532, 11.358], [6.455, 6.407, 9.708], [7.102, 8.621, 12.433], [6.15, 9.936, 8.121], [1.002, 10.329, 7.968], [1.434, 5.512, 11.655], [3.392, 6.002, 7.351], [3.493, 7.612, 7.627], [2.154, 1.296, 19.066], [0.441, 7.893, 5.674], [5.853, 1.203, 6.159], [0.282, 7.858, 7.316], [1.754, 5.787, 7.417], [6.083, 5.442, 6.616], [10.455, 6.281, 11.932], [4.754, 0.23, 10.234], [0.398, 6.431, 8.126], [9.341, 2.633, 6.098], [5.597, 1.35, 19.148], [3.696, 3.28, 10.476], [2.081, 8.043, 5.402], [0.166, 2.857, 7.0], [4.703, 9.292, 5.993], [2.933, 4.295, 9.546], [6.062, 10.117, 6.504], [10.09, 9.16, 5.093], [4.627, 4.262, 12.659], [6.029, 2.026, 8.62], [4.379, 5.786, 12.142], [9.2, 10.286, 5.869], [0.869, 9.626, 9.483], [1.581, 3.728, 8.95], [1.23, 10.28, 10.933], [9.614, 5.577, 7.53], [1.289, 1.41, 11.113], [4.733, 2.877, 11.693], [9.978, 2.685, 9.777], [6.267, 6.156, 8.059], [5.082, 6.951, 12.995], [4.55, 5.86, 6.149], [2.677, 9.818, 11.443], [10.116, 6.56, 5.162], [7.469, 5.895, 5.843], [5.995, 3.833, 6.62], [8.076, 2.392, 7.077], [6.097, 0.536, 9.377], [4.779, 9.606, 12.764], [9.087, 5.544, 5.954], [0.211, 2.603, 11.241], [3.85, 4.76, 8.32], [8.964, 8.319, 10.762], [8.885, 0.06, 14.271], [5.202, 5.845, 10.652], [9.398, 6.777, 10.714], [6.465, 2.39, 7.102], [7.994, 5.946, 10.345], [10.572, 6.647, 9.624], [7.451, 8.926, 10.877], [5.546, 3.888, 19.185], [9.029, -0.006, 20.599], [5.595, -0.341, 22.755], [9.087, 0.921, 24.334], [8.968, 1.45, 19.13], [2.111, 5.198, 20.623], [3.924, 2.523, 19.392], [7.333, 2.072, 24.762], [9.194, 9.12, 19.145], [7.412, 7.766, 19.351], [10.834, 3.507, 23.231], [3.783, 6.305, 20.828], [5.595, 4.909, 22.749], [10.84, -0.369, 24.708], [2.084, -0.336, 22.75], [5.589, 6.169, 24.331], [3.906, -0.079, 15.915], [7.305, 9.043, 21.003], [10.843, 7.322, 24.76], [9.091, 7.637, 22.947], [5.592, 7.636, 22.942], [8.59, 5.012, 15.882], [8.759, 4.115, 18.82], [5.588, 0.921, 24.334], [7.24, 2.886, 17.168], [5.574, 5.239, 20.655], [5.462, 9.216, 18.99], [5.552, 9.036, 16.892], [1.973, 6.565, 19.058], [2.085, 0.922, 24.332], [10.858, 9.08, 21.148], [2.084, 2.388, 22.941], [2.087, 6.172, 24.327], [3.84, 9.012, 21.04], [4.056, 2.474, 17.221], [7.231, 2.496, 19.431], [7.344, -0.369, 24.705], [5.587, 2.383, 22.939], [3.837, 4.879, 24.693], [10.84, 8.759, 23.234], [9.083, 4.915, 22.75], [3.836, 3.502, 23.228], [9.085, 2.388, 22.943], [2.079, 4.912, 22.747], [7.291, 1.061, 20.952], [3.83, 3.783, 21.097], [7.423, 3.773, 21.051], [10.844, 7.785, 19.61], [2.005, 9.054, 19.134], [3.838, 7.319, 24.759], [5.601, 6.666, 19.201], [5.574, -0.071, 20.639], [10.779, 3.72, 20.918], [7.338, 4.879, 24.707], [7.116, 7.945, 17.353], [7.338, 7.321, 24.764], [3.757, 7.745, 19.291], [7.343, 8.754, 23.236], [9.095, -0.336, 22.752], [2.161, -0.132, 20.638], [9.055, 5.22, 20.606], [7.336, 3.506, 23.233], [3.838, 1.061, 20.881], [10.835, 2.073, 24.76], [3.838, -0.37, 24.701], [9.089, 6.169, 24.335], [3.836, 2.071, 24.759], [2.168, 3.792, 19.143], [10.823, 6.289, 20.996], [2.09, 7.639, 22.937], [10.834, 4.88, 24.703], [3.841, 8.755, 23.234], [8.941, 3.577, 16.971], [7.681, 4.204, 13.139], [9.689, 2.106, 12.426], [9.185, 6.646, 19.069], [7.395, 6.308, 20.87], [10.891, 1.093, 20.778], [5.394, 5.271, 16.567], [0.943, 3.952, 11.776], [4.954, 1.472, 15.926], [2.465, 8.237, 14.972], [2.719, 5.993, 12.574], [10.64, 9.886, 12.122], [10.393, 0.669, 13.566], [6.33, 0.434, 16.659], [9.164, 7.869, 15.745], [5.952, 8.456, 14.885], [11.09, 2.448, 19.366], [3.995, 7.836, 17.244]]}, "run_times": ["melt and quench of 2 cells with the learned potential PET-MAD, 64 runs (162 atoms): 2,031 to 5,428 s each on 4 vCPUs (AMD EPYC, Intel Xeon).", "r²SCAN relaxation, 127 runs (162 atoms): 138 to 1,164 s each on 16 vCPUs (AMD EPYC, Intel Xeon).", "HSE06 single point, 4 runs (162 atoms): 661 to 1,314 s each on 16 vCPUs (AMD EPYC, Intel Xeon)."]}